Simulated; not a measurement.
{"formula": "Na2CeGeSe4", "space_group": "P2/m", "property": "electric field gradients and quadrupole couplings", "method": {"name": "r²SCAN+rVV10", "program": "dft", "known_error": "In our tests on 74 crystals, 83 quadrupole couplings of various elements lay typically 10% from the measured ones, and within 25% four times in five, though small ones can be far off."}, "notes": ["The gradients are for atoms at rest. Vzz is the tensor's principal value of largest size. A coupling is the size of eQVzz/h, for the isotope's tabulated quadrupole moment Q (Stone, IAEA, INDC(NDS)-0833, 2021). A site's number counts its element's sites in the structure's order.", "Spin–orbit coupling is left out, which can move the gradients at and beside Ce. In our tests it moved some heavy elements' by next to nothing, and Bi's in Bi₂Se₃ by over half.", "The remaining notes are on the crystal's structure and ground state.", "r²SCAN leaves the 4f electron of trivalent Ce at the Fermi level, which can make an insulator a metal. A partly filled 4f shell has several states in r²SCAN, and a calculation can end in one that is up to 0.1 eV per atom above the lowest."], "caution": "Some of these results are doubtful; see the notes after them.", "structure": {"cell": {"a": 7.152, "b": 4.144, "c": 7.137, "beta": 108.96}, "sites": [["Na", "1a", 0, 0, 0], ["Na", "1e", 0.5, 0.5, 0], ["Ce", "1f", 0, 0.5, 0.5], ["Ge", "1g", 0.5, 0, 0.5], ["Se", "2m", 0.2477, 0, 0.7309], ["Se", "2n", 0.257, 0.5, 0.2741]], "relaxed_in": "r²SCAN+rVV10", "starting_structure": "a calculated one from the Alexandria database"}, "values": {"sites": {"Na1": {"Vzz_1e21_V_per_m2": -0.175, "asymmetry": 0.68, "Vzz_axis": "at 58° to its shortest bond (to Se)", "isotope": "23Na", "quadrupole_coupling_size_MHz": 0.441, "highest_NQR_line_MHz": 0.237}, "Na2": {"Vzz_1e21_V_per_m2": -0.138, "asymmetry": 0.63, "Vzz_axis": "at 69° to its shortest bond (to Se)", "isotope": "23Na", "quadrupole_coupling_size_MHz": 0.346, "highest_NQR_line_MHz": 0.184}, "Ce": {"Vzz_1e21_V_per_m2": null}, "Ge": {"Vzz_1e21_V_per_m2": 1.5, "asymmetry": 0.17, "isotope": "73Ge", "quadrupole_coupling_size_MHz": 7.1, "highest_NQR_line_MHz": 1.18}, "Se1": {"Vzz_1e21_V_per_m2": 9.33, "asymmetry": 0.07}, "Se2": {"Vzz_1e21_V_per_m2": -11.3, "asymmetry": 0.21}}}, "ground_state": {"method": "r²SCAN+rVV10", "program": "dft", "energy_above_hull_meV_per_atom": 81, "magnetic_order": "none"}, "notes_on_the_results": {"notes": ["In 10²¹ V/m², Vzz comes out as −7.79 (asymmetry 0.81) at Ce. That isn't given as a value, since the f shell may be partly filled, and this calculation can't be relied on for which of its orbitals are filled.", "Where the asymmetry is near 1, Vzz's sign and axis say little.", "The remaining notes are on the crystal's structure and ground state.", "In r²SCAN+rVV10, a gap as narrow as this crystal's is often half the real one, or less.", "Its Ce comes out tetravalent, with no moment, which is doubtful in a compound without N, O, F or Cl: in our tests Ce was trivalent in all 30 such compounds that had a gap and a measured structure, though most of their formulas ask for that. So the real crystal, if it exists, may have moments on Ce, and then a narrower gap or none, whatever the method's usual error."]}, "run_times": {"this_property": ["r²SCAN+rVV10 single point with electric field gradients (8 atoms, 210 k-points): 36 s on 4 vCPUs (Intel Xeon)."]}}